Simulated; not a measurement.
{"formula": "Li3(SO3)(OH)", "space_group": "P2_1/m", "property": "refractive index and optical absorption", "method": {"name": "r²SCAN+rVV10 by independent particles, moved to HSE06's gap, without excitons, local fields, phonons or spin–orbit coupling", "program": "dft", "known_error": "In our tests on 54 crystals with direct gaps over 1.2 eV, it missed the refractive index measured below the gap by 3% on average, while Abbe numbers were about a quarter too high, and absorption near the edge was often only half the measured."}, "notes": ["The onsets share the error of HSE06's gap. In our tests on 19 crystals other than halides to which it gave over 6 eV, HSE06 missed the measured gap, mostly an edge of absorption, by 0.65 eV on average, and was usually too narrow.", "Coordinates of k are in the reciprocal axes of the conventional cell.", "The remaining notes are on the crystal's structure and ground state.", "The gap in r²SCAN+rVV10 is typically 20 to 30% too narrow, by our tests."], "values": {"refractive_index_at_long_wavelengths": 1.6, "electronic_permittivity": 2.57, "refractive_index_at_589_nm": 1.62, "refractive_index_at_589_nm_by_polarisation": {"perpendicular to the ab plane": 1.57, "along b": 1.64, "along a": 1.65}, "birefringence_at_long_wavelengths": 0.073, "birefringence_at_589_nm": 0.078, "abbe_number": 57, "onset_of_direct_absorption_at_1_per_μm_eV": 6.89, "onset_above_band_gap_eV": 0.29, "onset_of_direct_absorption_at_10_per_μm_eV": 7.08, "direct_absorption_at_589_nm_per_μm": 0, "efficiency_of_an_ideal_solar_cell_0.5_μm_thick_by_direct_absorption_percent": 0.0}, "structure": {"cell": {"a": 5.082, "b": 6.122, "c": 6.298, "beta": 112.61}, "sites": [["Li", "2e", 0.0502, 0.25, 0.2345], ["Li", "4f", 0.38, 0.5093, 0.661], ["H", "2e", 0.5291, 0.25, 0.0242], ["S", "2e", 0.9553, 0.25, 0.7904], ["O", "2e", 0.1862, 0.25, 0.6907], ["O", "2e", 0.6645, 0.25, 0.1809], ["O", "4f", 0.2315, 0.5509, 0.3202]], "relaxed_in": "r²SCAN+rVV10", "starting_structure": "a calculated one from the Open Quantum Materials Database"}, "ground_state": {"method": "r²SCAN+rVV10", "program": "dft", "energy_above_hull_meV_per_atom": 41, "magnetic_order": "none"}, "notes_on_the_results": {"notes": ["Every transition is moved up by 1.13 eV, which makes the least direct gap 6.85 eV, as in HSE06. The band gap in HSE06 is 6.60 eV, and without phonons nothing is absorbed between the two.", "The transition across r²SCAN+rVV10's least direct gap, at a point near k = (0.31, 0, −0.19), is weak: its Kane energy 2|p|²/m is 0.05 eV, as a mean over polarisations. The first transition at that point whose mean Kane energy is 1 eV or more lies 0.28 eV higher.", "Some polarisation reaches 1 per μm at 6.87 eV, and at 7.22 eV all of them do, a spread of 0.35 eV. The first polarisation lies along a and the last nearly perpendicular to the ab plane, 88° apart.", "Up to 14 eV, the mean ε₂, smoothed by 0.1 eV, has peaks of 2.6 at 8.3 eV and 2.5 at 11.2 eV."]}, "run_times": {"this_property": ["HSE06 single point with band energies (18 atoms, 36 k-points, bands at 8 k-points): 22 s on 16 vCPUs (Intel Xeon).", "r²SCAN+rVV10 single point with independent-particle optics (18 atoms, 96 k-points, 87 bands, k·p interpolation between the k-points): 49 s on 4 vCPUs (Intel Xeon).", "r²SCAN+rVV10 single point with independent-particle optics (18 atoms, 96 k-points, 1 k-point for the optics, 33 empty bands): 27 s on 4 vCPUs (Intel Xeon).", "Together these used 11 vCPU-minutes."]}}